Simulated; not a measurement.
{"formula": "LaAuSb2", "space_group": "P4/nmm", "property": "Mössbauer parameters", "of": {"nucleus": "121Sb"}, "method": {"name": "r²SCAN+rVV10", "program": "dft", "known_error": "In our tests its isomer shifts missed 16 measured ones by 0.5 mm/s on average, and its quadrupole couplings missed 83 measured ones of various elements, three of them Sb's, by 10% in the median."}, "notes": ["The parameters are for atoms at rest. Velocities are for the γ ray of 37.13 keV. The coupling is eQVzz, for the ground level's tabulated quadrupole moment Q of −543 mb (Stone, IAEA, INDC(NDS)-0833, 2021). A site's number counts its element's sites in the structure's order.", "The isomer shift is against InSb, from the density at the nucleus by a straight line that is fitted to the measured shifts of 16 sites. In our tests that line put InSb itself at +0.47 mm/s, and not at zero. How well it ranks similar crystals hasn't been tested.", "Spin–orbit coupling is left out, which can move the gradients at and beside Au and Sb. In our tests it moved some heavy elements' by next to nothing, and Bi's in Bi₂Se₃ by over half."], "caution": "The crystal's structure or ground state is in some doubt; see the notes after the results.", "values": {"sites": {"Sb1": {"isomer_shift_mm_per_s": -1.17, "quadrupole_coupling_mm_per_s": 18.36, "Vzz_1e21_V_per_m2": -41.9, "asymmetry": 0, "Vzz_axis": "along c"}, "Sb2": {"isomer_shift_mm_per_s": 0.47, "quadrupole_coupling_mm_per_s": -5.11, "Vzz_1e21_V_per_m2": 11.7, "asymmetry": 0, "Vzz_axis": "along c"}}, "mean_isomer_shift_mm_per_s": -0.35}, "structure": {"origin_choice": 2, "cell": {"a": 4.436, "c": 10.594}, "sites": [["La", "2c", 0.25, 0.25, 0.2545], ["Au", "2a", 0.75, 0.25, 0], ["Sb", "2b", 0.75, 0.25, 0.5], ["Sb", "2c", 0.25, 0.25, 0.8319]], "relaxed_in": "r²SCAN+rVV10", "starting_structure": "a measured one from the Crystallography Open Database"}, "ground_state": {"method": "r²SCAN+rVV10", "program": "dft", "energy_above_hull_meV_per_atom": 30, "magnetic_order": "none"}, "notes_on_the_results": {"notes": ["By Löwdin's projections, Sb1's valence shell holds 1.68 s and 3.38 p electrons, of which the p orbital along the axis of Vzz holds 1.39 electrons, and the two across it 1.00 each on average; Sb2's valence shell holds 1.60 s and 3.73 p electrons, of which the p orbital along the axis of Vzz holds 1.22 electrons, and the two across it 1.25 each on average. These counts move charge from anions to cations, so they compare only between sites with like neighbours, and to about 0.03 electron. In our tests such counts followed large changes of a gradient, but not always those of about 10%. In a few test crystals an s electron was worth about −19 mm/s of shift, and a p electron +1.", "The remaining notes are on the crystal's structure and ground state.", "Learned potentials relaxed some other structures of this formula and put them higher, and DFT didn't calculate them, so one may still be lower."]}, "run_times": {"this_property": ["r²SCAN+rVV10 single point with electric field gradients, 2 runs (8 atoms): 11 s (968 k-points) and 14 s (1,960 k-points) on 16 vCPUs (AMD EPYC).", "r²SCAN+rVV10 single point (8 atoms, 432 k-points): 25 s on 4 vCPUs (AMD EPYC).", "Together these used 8.3 vCPU-minutes."]}}